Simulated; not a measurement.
{"formula": "Sc2O3", "space_group": "Ia-3", "property": "point defect", "of": {"defect": "S on O's site"}, "method": {"name": "HSE06 supercell at one k-point, with the atoms relaxed from where r²SCAN left them after a search in PBEsol, and corrected for its size, with r²SCAN's changes of energy in a larger supercell of 160 atoms", "program": "VASP 6.6.1, with our DFT code for the band gap and the permittivities, and pydefect 0.10.1 for the correction", "known_error": "This sort of defect wasn't checked systematically, but donors' levels deeper than 0.1 eV were 0.3 eV from measured ones on average, and anion vacancies' 0.5 eV; those tests had no larger supercell and no relaxation in the hybrid."}, "notes": ["No charge more positive than +4 was calculated, though it may reach one, so a level may be missing. An electron that might trap itself beside it wasn't sought. Only the nearest neighbours are listed, so longer bonds may be left out.", "The remaining notes are on the crystal's structure and ground state.", "The gap in r²SCAN is typically 20 to 30% too narrow, by our tests."], "caution": "Some of these results are doubtful; see the notes after them.", "structure": {"cell": {"a": 9.836}, "sites": [["Sc", "8a", 0, 0, 0], ["Sc", "24d", 0.2859, 0, 0.25], ["O", "48e", 0.0955, 0.1415, 0.6312]], "relaxed_in": "r²SCAN", "starting_structure": "a measured one from the Crystallography Open Database"}, "values": {"host_band_gap_eV": 5.72, "stable_charges": [4, 2, 0], "further_charges_may_be_stable": true, "transition_levels": [{"charges": "+4/+2", "above_valence_band_eV": 1.61, "below_conduction_band_eV": 4.1}, {"charges": "+2/0", "above_valence_band_eV": 2.03, "below_conduction_band_eV": 3.69}]}, "ground_state": {"method": "r²SCAN", "program": "our DFT code", "energy_above_hull_meV_per_atom": 0, "magnetic_order": "none"}, "notes_on_the_results": {"notes": ["Charges from +4 to −2 were calculated, in a supercell of 80 atoms whose images lie 9.8 Å apart. There, at one mean-value k-point, away from Γ, VASP relaxed 47 defect structures with PBEsol, and then, with r²SCAN, the best at each charge that the defect held. A relaxation stops, often at its first step in the second functional, once it is predicted to gain under 4 meV more in the first or 8 meV in the second, and that gain is counted. One that runs out of steps may have up to 50 meV left. The size correction (after Kumagai and Oba) uses a static permittivity of 15.6.", "VASP then relaxed the perfect cell and six of the defect's structures in HSE06, on the same lattice. The perfect cell's atoms moved by up to 0.01 Å, which gained 0.01 eV, and the defect's structures were given the same moves beforehand. The valence-band top is the perfect cell's highest level, moved by r²SCAN's step from its k-point to the true top. The gap of 5.72 eV is HSE06's by our DFT code on r²SCAN's structure, plus the 0.02 eV by which relaxing widened it at the cell's k-point.", "With r²SCAN, VASP also relaxed the states that are stable or nearly so in a larger supercell, of 160 atoms whose images lie 13.9 Å apart, and corrected them likewise. That changed their energies by +0.10 eV at +4, +0.15 eV at +3, +0.03 eV at +2, −0.05 eV at +1 and −0.04 eV at 0. HSE06 wasn't run in that cell, and its energies at those charges are given the same changes.", "As the Fermi level rises through the gap, the defect's charge goes from +4 to +2, then 0. (+4/+2) lies 1.61 eV above the valence-band top and 4.10 eV below the conduction-band bottom. It takes more than one electron at once (negative U), and there the charge +3 lies 1.35 eV higher. (+2/0) lies 2.03 eV above the valence-band top and 3.69 eV below the conduction-band bottom. It takes more than one electron at once (negative U), and there the charge +1 lies 0.36 eV higher. No negative state was found to be stable in the gap.", "Counting from the valence-band top, the study from r²SCAN's energies, in HSE06's gap of 5.70 eV on r²SCAN's structure, has (+4/+2) at 1.45 eV; (+2/0) at 1.89 eV.", "At a charge of 0, it has 4 Sc at 2.31 to 2.48 Å and 2 O at 2.70 to 2.82 Å, where O had 4 Sc at 2.08 to 2.16 Å and 2 O at 2.74 to 2.85 Å, and lies 0.3 Å off the site. At a charge of +2, it has 1 O at 1.67 Å, where O had 4 Sc at 2.08 to 2.16 Å (of which 4 Sc are now 2.33 to 3.02 Å away), and lies 0.8 Å off the site. At a charge of +4, it has 2 O at 1.59 Å, where O had 4 Sc at 2.08 to 2.16 Å (of which 4 Sc are now 2.49 to 3.73 Å away), and lies 1.8 Å off the site, and one Sc atom has moved 1.5 Å away from the defect's site.", "The defect's own relaxation in HSE06 gained 0.04 eV at +4, 0.04 eV at +3, 0.02 eV at +2, 0.03 eV at +1 and 0.00 eV at 0.", "The following capture's numbers are only for information, and aren't settled, since one of its two states isn't counted as stable. At a charge of +2 the defect can capture an electron from the conduction-band bottom, which frees 3.33 eV. The atoms then move, by 2.7 amu^½ Å in mass-weighted distance, and give 2.05 eV to phonons, so the emission peaks at 1.28 eV. Of that relaxation, 0.32 eV is the correction for the cell's size, mostly for the ions' polarisation beyond it. The motion and its forces are only those within the cell. By the forces that set off that motion, the phonons' mean energy is 58 meV, and so the Huang–Rhys factor is 36. That makes the band 0.81 eV wide at half its height in the cold, and 0.90 eV at 300 K. The two states' parabolas cross 0.20 eV up, which is the classical barrier to capture without light. Any error in HSE06's gap passes into these energies. This capture is at the level (+2/+1), 2.39 eV above the valence-band top and 3.33 eV below the conduction-band bottom. That isn't among the levels above, since the state at a charge of +1 misses being stable by 0.36 eV where it comes nearest. In that state, with one unpaired electron and 80% of the atoms' spin on one S and one O, it has 1 O at 2.28 Å and 4 Sc at 2.32 to 2.74 Å, where O had 4 Sc at 2.08 to 2.16 Å, and lies 0.5 Å off the site.", "HSE06 often makes so wide a gap too narrow, by a few tenths of an eV or, in the widest, by over 2 eV, so levels may lie further from one edge or both than is given, and one just inside the true gap may be missed.", "The remaining notes are on the crystal's structure and ground state.", "Only estimates put some other structures of this formula higher, so one may still be lower. They rest partly on a stored DFT result in ABINIT's r²SCAN, shifted by a fit to the scale of our DFT code's r²SCAN, and partly on a structure that a learned potential relaxed, and DFT didn't."]}, "run_times": {"this_property": ["Our DFT code, r²SCAN single point (40 atoms, 3×3×3 k-mesh): 9 s on 4 vCPUs (AMD EPYC).", "Our DFT code, HSE06 single point with band energies (40 atoms, 3×3×3 k-mesh, bands at 3 k-points): 2.1 min on 16 vCPUs (AMD EPYC).", "Our DFT code, r²SCAN single point with band energies (40 atoms, 4×4×4 k-mesh, bands at 4 k-points): 6 s on 16 vCPUs (AMD EPYC).", "Our DFT code, r²SCAN DFPT Γ-point phonons, permittivity and Born charges with their ground state (40 atoms, 3×3×3 k-mesh, further k-points of its own for the field's response): 77 s on 16 vCPUs (AMD EPYC).", "pydefect, finite-size charge corrections, 68 runs: 2 to 5 s each on 4 vCPUs, summing to 2.6 min.", "Its runs, timed or not, include those on the perfect crystal, and the semilocal search for the defect's structures."]}}